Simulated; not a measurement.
{"formula": "ScFe2", "space_group": "Fd-3m", "property": "plasma frequency and Fermi velocity", "method": {"name": "r²SCAN", "program": "The DFT code and BoltzTraP2 26.3.1", "known_error": "In our tests on 28 metals, its plasma frequencies missed the measured ones by 13% in the median and were mostly too high, most of all in the magnets Fe and FeSn, at 1.7 and 2.6 times the measured."}, "notes": ["BoltzTraP2 interpolated the bands from 84 irreducible k-points. The sums over the Fermi surface are at 300 K, without spin–orbit coupling. The plasma frequency is Drude's, unscreened. All electrons are taken to have one mean free path λ, which isn't calculated. Correlations that make electrons heavier are left out.", "These are the figures of the magnetic order that is given, and can change much with that order.", "The remaining notes are on the crystal's structure and ground state.", "r²SCAN can give a metal moments that are too large, or that the real one lacks, and can choose the wrong order."], "values": {"plasma_frequency_eV": 3.56, "rms_fermi_velocity_1e5_m_per_s": 3.35, "resistivity_times_mean_free_path_1e-16_ohm_m2": 15.1, "spin_polarisation_of_current_percent": 39}, "structure": {"origin_choice": 2, "cell": {"a": 7.04}, "sites": [["Sc", "8a", 0.125, 0.125, 0.125], ["Fe", "16d", 0.5, 0.5, 0.5]], "relaxed_in": "r²SCAN", "starting_structure": "a measured one from the Crystallography Open Database"}, "ground_state": {"method": "r²SCAN", "program": "dft", "energy_above_hull_meV_per_atom": 0, "magnetic_order": "ferrimagnetic"}, "notes_on_the_results": {"notes": ["The mean plasma frequency is 2.97 eV for the majority spin and 1.97 eV for the minority spin, which add in squares. In these sums the two spins have 0.21 and 0.42 states per eV and atom, with root-mean-square velocities of 4.83 and 2.27 × 10⁵ m/s. With one relaxation time, the current's spin polarisation is 39%, in favour of the majority spin."]}, "run_times": {"this_property": ["r²SCAN single point with band energies, 2 runs (6 atoms, 1,024 k-points, spin-polarised): 16 s (bands at 45 k-points) and 20 s (bands at 84 k-points) on 4 vCPUs (AMD EPYC).", "r²SCAN single point with band energies (6 atoms, 1,024 k-points, bands at 320 k-points, spin-polarised): 16 s on 16 vCPUs (AMD EPYC).", "BoltzTraP2, band interpolation and Boltzmann transport, 2 runs (6 atoms, 14 bands): 16 s (45 irreducible k-points) and 18 s (84 irreducible k-points) on 4 vCPUs (Intel Xeon).", "Together these used 8.9 vCPU-minutes."]}}